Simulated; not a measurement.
{"material": "amorphous Al₈₉La₁₁ oxynitride with 43% N", "nominal_atomic_percent": {"Al": 39.83, "La": 4.92, "N": 23.76, "O": 31.49}, "how_its_cells_were_made": "The learned potential PET-MAD-S 1.6 cooled 6 melts of about 102 atoms (starting temperature 3200 to 3900 K) at 71 to 85 K/ps, with its pressure corrected to DFT's, to 45% of their starting temperature, and then to 300 K in a few ps. VASP, in r²SCAN+rVV10 without spin, then relaxed each glass's atoms and volume at 0 K. Springs kept the hot anions from pairing. So fast a quench leaves more disorder than a real glass has, and the composition may really crystallise or unmix.", "cell": "Number 3 of 6. One cell's values scatter about the glass's.", "atoms_in_the_cell": {"Al": 42, "La": 5, "N": 25, "O": 33}, "structure": {"method": "A learned potential's quench, last relaxed in r²SCAN+rVV10 by our DFT code.", "cubic_cell_side_angstrom": 10.71, "positions_angstrom": {"Al": [[7.45, 7.78, 1.42], [8.55, 3.46, 0.2], [1.82, 2.66, 0.22], [1.91, 9.64, 3.54], [5.62, 3.6, 9.8], [9.67, 5.67, 0.93], [5.38, 9.35, 9.77], [3.32, 5.49, 0.08], [0.65, 3.78, 5.4], [5.95, 6.77, 9.81], [6.01, 5.76, 3.16], [10.31, 0.82, 4.83], [8.82, 3.05, 6.59], [6.28, 8.36, 4.83], [1.63, 7.78, 6.39], [9.18, 7.46, 9.47], [7.36, 8.03, 7.61], [2.66, 10.09, 0.42], [1.62, 7.45, 9.01], [1.72, 4.89, 2.57], [3.51, 7.03, 4.36], [0.55, 4.89, 9.13], [7.57, 10.43, 3.42], [2.65, 1.38, 5.69], [0.7, 2.14, 8.11], [10.12, 9.07, 7.08], [6.6, 1.25, 0.79], [4.23, 3.24, 1.81], [4.5, 0.34, 2.9], [10.48, 8.84, 0.97], [1.8, 2.02, 3.06], [4.63, 7.19, 7.31], [2.2, 10.28, 8.3], [3.69, 3.98, 4.5], [9.82, 1.05, 1.69], [10.14, 5.85, 6.59], [7.06, 5.62, 6.11], [1.77, 7.36, 1.69], [4.31, 1.01, 9.71], [4.58, 8.11, 1.79], [3.65, 9.58, 5.72], [8.25, 4.81, 8.79]], "La": [[8.81, 0.56, 9.29], [5.61, 1.21, 6.44], [7.93, 2.96, 3.49], [9.45, 7.17, 4.04], [3.33, 4.35, 7.57]], "N": [[5.15, 7.41, 3.46], [7.51, 7.42, 5.87], [3.56, 9.9, 9.57], [9.21, 7.55, 0.63], [3.19, 0.13, 6.92], [6.25, 0.64, 2.48], [4.02, 2.7, 5.7], [7.35, 3.46, 9.5], [1.83, 3.67, 3.92], [5.73, 8.1, 8.47], [6.08, 0.35, 9.94], [8.8, 8.92, 8.38], [1.44, 3.28, 9.29], [9.66, 4.74, 10.05], [9.17, 0.68, 3.38], [8.4, 1.76, 0.78], [5.91, 8.18, 0.47], [10.53, 7.58, 6.06], [3.33, 9.64, 2.12], [4.87, 5.28, 9.88], [2.83, 7.04, 7.61], [1.43, 0.65, 4.22], [2.42, 8.5, 4.9], [8.57, 4.87, 6.99], [2.72, 4.08, 1.16]], "O": [[7.38, 2.46, 5.82], [0.72, 1.99, 1.6], [3.56, 1.86, 2.68], [0.85, 0.56, 8.84], [10.62, 6.74, 8.72], [3.39, 7.05, 0.96], [7.12, 6.13, 1.87], [1.36, 8.5, 0.11], [10.09, 10.44, 0.57], [7.67, 6.52, 9.12], [4.56, 2.51, 8.78], [1.9, 5.89, 9.85], [5.46, 2.72, 0.69], [3.54, 5.54, 5.29], [10.0, 10.54, 6.21], [7.05, 5.08, 4.42], [4.24, 0.05, 4.59], [0.73, 4.78, 7.15], [0.66, 8.64, 2.55], [4.86, 4.32, 3.08], [9.94, 2.63, 5.19], [4.84, 8.3, 5.93], [9.64, 2.28, 7.93], [7.83, 8.71, 2.89], [2.91, 1.23, 0.18], [1.43, 2.44, 6.5], [5.55, 5.66, 7.05], [1.12, 8.91, 7.88], [6.81, 10.05, 4.98], [10.34, 5.21, 4.86], [8.97, 4.28, 1.81], [2.37, 6.45, 3.13], [0.52, 5.96, 1.7]]}}, "density": {"method": "The volume that VASP's r²SCAN+rVV10 gave after the learned potential's quench.", "known_error": "It was 4% from the measured density (root mean square) in 45 oxide glasses and dense films.", "g_per_cm3": 3.66}, "thermal_conductivity": {"method": "Calculated by the harmonic theory of Allen and Feldman, in r²SCAN+rVV10 without spin, by our plane-wave PAW DFT code. That relaxed the cell's atoms again at its volume, to 0.003 eV/Å, and found its force constants by perturbation theory, at 500 eV and Γ. They were interpolated to 4×4×4 wavevectors, with the long-ranged forces of the Born charges. A mode's diffusivity sums its couplings to the others by the heat flux, and we gave that sum's delta function a Gaussian's standard deviation of 1.4 meV, which is four spacings of the lower half of the modes. The modes have Bose–Einstein statistics, and the structure is frozen at every temperature. Anharmonicity, the long free paths of sound waves, any electrons' heat and a film's interfaces are left out.", "known_error": "It usually reads low, and it failed its check on films. For about 55 bulk oxide glasses at room temperature, it gave a median 0.8 of the measured value, and 0.65 to 1.1 for eight in ten. About a quarter of those were measured as diffusivities, which we multiplied by our own heat capacities. For 19 oxide and nitride films the median was 0.8 too, but that range was 0.5 to 1.6, and it predicted the changes between one laboratory's films no better than assuming none. In–Zn and In–Ga–Zn oxides read 0.45 to 0.75, and no oxide of Hf or Zr could be checked. Other temperatures are nearly unchecked, and the cold values can be much lower still, as Si₃N₄'s was at 100 K.", "at_300_k_w_per_m_k": 1.24, "along_x_y_and_z_at_300_k_w_per_m_k": [1.17, 1.35, 1.19], "by_temperature_w_per_m_k": {"100 K": 0.467, "150 K": 0.752, "200 K": 0.967, "250 K": 1.12, "300 K": 1.24, "400 K": 1.38, "500 K": 1.47, "600 K": 1.52}}, "dielectric_response": {"method": "Perturbation theory in r²SCAN+rVV10 by our DFT code, on a shifted 2×2×2 mesh, with the ions' part from the harmonic modes at Γ. One soft mode can dominate that part in a cell.", "known_error": "These weren't themselves checked against measurements. In 356 oxide cells both constants were a median 2% above those of a method in VASP, whose static constant erred by about 25% against measured oxides. That one was 1.6 to 1.8 times too high for five of nine films with much La or Zr, and only 0.4 to 0.6 of the four highest measured constants, those of Nb₂O₅, SrTa₂O₆, LaLuO₃ and a bismuth borate.", "electronic_dielectric_constant": 3.76, "static_dielectric_constant": 12.7, "mean_born_charges_e": {"Al": 2.63, "La": 4.01, "N": -2.39, "O": -2.14}}, "run_times": ["r²SCAN+rVV10 relaxation, perturbation theory with a field and Allen–Feldman sums in our DFT code (105 atoms): 450 s on 16 vCPUs (AMD EPYC)."]}